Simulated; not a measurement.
{"material": "amorphous Y₀.₇Nd₀.₃O₁.₅ on monolayer WSe₂", "family": "amorphous insulators on monolayer channels", "design": {"channel": "WSe2", "host": "Y", "guest": "Nd", "share": 0.3, "nitrogen": 0}, "what": "one cell of amorphous Y₀.₇Nd₀.₃O₁.₅", "formula": "Nd12Y28O60", "method": "Quenched from the melt with the learned potential PET-MAD, which also gave the vibrations, and relaxed with its cell in r²SCAN (our DFT code). The gap with vibrations is from one snapshot, so its difference from the gap at rest is noisy. A gap is at Γ. It passes over one filled level for every 20 anions, and up to as many empty ones that are spread over fewer than ten atoms. The optical permittivity is from r²SCAN in VASP.", "check_against_measurements": {"summary": "This method failed its check, against 20 barriers for holes by photoemission on MoS₂ and WS₂ of one or more layers. A change of insulator was 1.31 eV off (root mean square), where 0.5 was allowed and predicting no change gives 1.28. The values were 1.0 eV off, and the worst, one each of TiO₂ and ZnO, 2.5 eV. Three changes of channel on silica were 0.95 eV off, against 0.57. Six conduction edges by internal photoemission were from 0.4 eV too low to 1.4 eV too high. These figures are from before hydrogen was tethered to the anions in the melt. The channel's gap, which the barrier for electrons subtracts, is unchecked, as are the density, the permittivity and the bonds.", "properties": {}}, "known_limit": "Where our DFT code holds a lanthanide's 4f shell in the core, it uses pslibrary's PAW files with an added f projector. That projector was set by agreement with VASP, so a repeat in VASP isn't wholly independent.", "caveats": ["The learned potential treated Nd as La. DFT has Nd with its 4f shell in the core, so the edges leave out any 4f levels.", "By our own rule, a cell is partly crystallised if its cations' strongest Bragg peak is over half a perfect crystal's. Glassy ones have 0.15 to 0.4 of it, and some lie between.", "The hybrid's gaps of these glasses can miss those of real films by about 2 eV either way. Silica's is 9.9 eV against a measured 8.9 (Afanas'ev and Stesmans, 2000)."], "quench_ps": 13.8, "partly_crystallised": true, "density_g_cm3": 5.491, "optical_permittivity_zz": 3.887, "gap_ev": {"r2scan": 3.326, "hse06": 4.338, "dielectric_dependent_pbe0": 5.136, "dielectric_dependent_pbe0_with_vibrations": 5.009}, "cations": {"Nd": {"anions_around": 6.083, "median_bond_angstrom": 2.383}, "Y": {"anions_around": 6.179, "median_bond_angstrom": 2.288}}, "largest_force_left_ev_angstrom": 0.05, "structure_from_learned_potential": {"lattice_angstrom": [[11.777, 0.0, 0.0], [0.0, 11.777, 0.0], [0.0, 0.0, 11.777]], "sites_fractional": [["Y", 0.8419, 0.913, 0.5143], ["Y", 0.3022, 0.4539, 0.0288], ["O", 0.5905, 0.3068, 0.7174], ["Nd", 0.8343, 0.7965, 0.9755], ["Nd", 0.1176, 0.687, 0.1164], ["O", 0.9507, 0.7413, 0.8279], ["Y", 0.0689, 0.111, 0.528], ["Nd", 0.7529, 0.6356, 0.6544], ["O", 0.7004, 0.7446, 0.8228], ["O", 0.8324, 0.5124, 0.4959], ["Y", 0.1875, 0.1465, 0.2773], ["O", 0.0606, 0.275, 0.2271], ["Y", 0.5593, 0.6131, 0.1634], ["Nd", 0.4408, 0.8834, 0.0591], ["O", 0.0626, 0.0355, 0.3506], ["O", 0.4274, 0.8625, 0.5855], ["O", 0.4933, 0.1308, 0.4823], ["Y", 0.2837, 0.7079, 0.8537], ["O", 0.8194, 0.2555, 0.7367], ["O", 0.5898, 0.5528, 0.5297], ["Y", 0.1408, 0.9612, 0.9597], ["Y", 0.8476, 0.5156, 0.1227], ["Y", 0.7225, 0.076, 0.0454], ["O", 0.3364, 0.32, 0.7034], ["O", 0.9822, 0.9716, 0.6293], ["O", 0.8695, 0.5025, 0.7455], ["O", 0.0398, 0.1048, 0.8883], ["O", 0.4352, 0.6356, 0.3048], ["Y", 0.3145, 0.1678, 0.0426], ["O", 0.9501, 0.6416, 0.0316], ["Y", 0.1833, 0.2344, 0.7856], ["O", 0.5306, 0.9135, 0.3336], ["Nd", 0.6239, 0.9239, 0.8036], ["O", 0.779, 0.9168, 0.1394], ["Nd", 0.8153, 0.2007, 0.3171], ["Y", 0.4928, 0.4553, 0.6628], ["Y", 0.4968, 0.108, 0.2955], ["Y", 0.9052, 0.0896, 0.7621], ["O", 0.5504, 0.4413, 0.248], ["Y", 0.7029, 0.8427, 0.2905], ["O", 0.5995, 0.764, 0.0639], ["O", 0.4255, 0.5925, 0.0195], ["Y", 0.0477, 0.7995, 0.695], ["Y", 0.9534, 0.9636, 0.2106], ["Nd", 0.9517, 0.3715, 0.6141], ["Y", 0.3392, 0.2365, 0.524], ["O", 0.1963, 0.8739, 0.7916], ["O", 0.022, 0.8644, 0.0726], ["O", 0.8957, 0.2014, 0.5], ["O", 0.9069, 0.4129, 0.9719], ["O", 0.3605, 0.248, 0.3196], ["O", 0.9127, 0.7457, 0.5741], ["O", 0.3806, 0.5796, 0.7442], ["O", 0.7358, 0.0172, 0.3943], ["O", 0.089, 0.5045, 0.4954], ["O", 0.2543, 0.8152, 0.0219], ["O", 0.8837, 0.1243, 0.1365], ["Y", 0.5682, 0.9658, 0.5191], ["Nd", 0.9396, 0.6442, 0.4086], ["O", 0.1647, 0.2539, 0.4428], ["O", 0.3694, 0.0502, 0.1743], ["Y", 0.5589, 0.6435, 0.8963], ["O", 0.6733, 0.5106, 0.0292], ["O", 0.7301, 0.0012, 0.6413], ["O", 0.2449, 0.0996, 0.6176], ["O", 0.7972, 0.988, 0.8916], ["Y", 0.3894, 0.4431, 0.3252], ["Y", 0.0124, 0.5541, 0.8604], ["O", 0.6289, 0.5232, 0.7762], ["O", 0.6773, 0.2469, 0.9548], ["O", 0.1498, 0.092, 0.1], ["O", 0.3034, 0.0876, 0.8791], ["O", 0.7265, 0.6355, 0.2654], ["O", 0.1996, 0.3026, 0.9706], ["O", 0.6367, 0.168, 0.1913], ["O", 0.2476, 0.4713, 0.2082], ["O", 0.4507, 0.8088, 0.8628], ["O", 0.1477, 0.6465, 0.7266], ["Nd", 0.4842, 0.7096, 0.4728], ["Y", 0.691, 0.4702, 0.3811], ["O", 0.1038, 0.4121, 0.7516], ["O", 0.6725, 0.7973, 0.496], ["O", 0.8923, 0.8338, 0.3399], ["O", 0.0385, 0.2042, 0.6816], ["Y", 0.6158, 0.3363, 0.1097], ["O", 0.4378, 0.3117, 0.0286], ["Y", 0.3377, 0.9729, 0.7123], ["Nd", 0.6912, 0.1988, 0.5886], ["Y", 0.7508, 0.3911, 0.8494], ["Nd", 0.5023, 0.2009, 0.8481], ["O", 0.0048, 0.5501, 0.2455], ["O", 0.6765, 0.2973, 0.429], ["O", 0.7812, 0.3775, 0.2255], ["O", 0.178, 0.5836, 0.9642], ["Nd", 0.0101, 0.2443, 0.039], ["O", 0.5073, 0.0578, 0.7126], ["O", 0.3621, 0.4406, 0.508], ["Y", 0.1107, 0.4167, 0.3268], ["Y", 0.2218, 0.4994, 0.6429], ["O", 0.5525, 0.0259, 0.9665]]}, "structure_after_r2scan": {"lattice_angstrom": [[11.826, 0.523, -0.69], [0.523, 11.527, 0.043], [-0.69, 0.043, 11.554]], "sites_fractional": [["Y", 0.8152, 0.9137, 0.518], ["Y", 0.3207, 0.4443, 0.0615], ["O", 0.535, 0.2835, 0.6567], ["Nd", 0.88, 0.8207, 0.9697], ["Nd", 0.1391, 0.6714, 0.1541], ["O", 0.0033, 0.8856, 0.8528], ["Y", 0.0716, 0.1071, 0.5238], ["Nd", 0.746, 0.649, 0.664], ["O", 0.7284, 0.7566, 0.8424], ["O", 0.792, 0.5285, 0.5023], ["Y", 0.258, 0.0823, 0.3179], ["O", 0.9899, 0.3487, 0.2366], ["Y", 0.4399, 0.6892, 0.1638], ["Nd", 0.4598, 0.9216, 0.9977], ["O", 0.1027, 0.0084, 0.3631], ["O", 0.3802, 0.8309, 0.5414], ["O", 0.4271, 0.0631, 0.4314], ["Y", 0.2978, 0.6828, 0.8646], ["O", 0.8116, 0.276, 0.7271], ["O", 0.517, 0.5412, 0.4816], ["Y", 0.1564, 0.9466, 0.9704], ["Y", 0.8785, 0.5136, 0.1423], ["Y", 0.739, 0.096, 0.0342], ["O", 0.3215, 0.3092, 0.7257], ["O", 0.9825, 0.9706, 0.6068], ["O", 0.8792, 0.5175, 0.7647], ["O", 0.0582, 0.1164, 0.9059], ["O", 0.3028, 0.7109, 0.2796], ["Y", 0.3352, 0.17, 0.0753], ["O", 0.9612, 0.6347, 0.0301], ["Y", 0.181, 0.2125, 0.8027], ["O", 0.5576, 0.7384, 0.3279], ["Nd", 0.6486, 0.9419, 0.7663], ["O", 0.7968, 0.9161, 0.12], ["Nd", 0.8371, 0.2509, 0.2896], ["Y", 0.4864, 0.4682, 0.6503], ["Y", 0.5464, 0.1273, 0.2944], ["Y", 0.9194, 0.0806, 0.7631], ["O", 0.4987, 0.4965, 0.2156], ["Y", 0.7056, 0.8219, 0.2398], ["O", 0.5822, 0.7667, 0.0844], ["O", 0.4401, 0.5795, 0.9855], ["Y", 0.054, 0.8058, 0.7039], ["Y", 0.9702, 0.9519, 0.2346], ["Nd", 0.9371, 0.3782, 0.6258], ["Y", 0.3638, 0.191, 0.5738], ["O", 0.2187, 0.8553, 0.7914], ["O", 0.0549, 0.861, 0.1022], ["O", 0.8793, 0.2184, 0.4816], ["O", 0.9313, 0.3965, 0.9863], ["O", 0.3727, 0.2383, 0.254], ["O", 0.8984, 0.7455, 0.597], ["O", 0.3478, 0.5921, 0.6909], ["O", 0.6624, 0.9704, 0.3713], ["O", 0.0619, 0.4814, 0.5127], ["O", 0.3076, 0.8039, 0.0316], ["O", 0.9072, 0.1235, 0.1517], ["Y", 0.524, 0.8852, 0.4525], ["Nd", 0.9272, 0.6409, 0.4244], ["O", 0.1986, 0.2232, 0.4302], ["O", 0.4486, 0.0219, 0.1688], ["Y", 0.5955, 0.6556, 0.919], ["O", 0.71, 0.5133, 0.0129], ["O", 0.7523, 0.0431, 0.6418], ["O", 0.2382, 0.0859, 0.6384], ["O", 0.8041, 0.0112, 0.883], ["Y", 0.4207, 0.3964, 0.3465], ["Y", 0.0381, 0.5185, 0.8904], ["O", 0.626, 0.5316, 0.7639], ["O", 0.6717, 0.2735, 0.9417], ["O", 0.1897, 0.0854, 0.1329], ["O", 0.3169, 0.071, 0.9097], ["O", 0.7831, 0.6438, 0.2701], ["O", 0.2018, 0.3104, 0.9979], ["O", 0.6654, 0.1972, 0.1795], ["O", 0.2549, 0.4692, 0.2311], ["O", 0.4707, 0.8074, 0.8291], ["O", 0.1285, 0.6292, 0.7586], ["Nd", 0.3478, 0.6597, 0.4646], ["Y", 0.6561, 0.5453, 0.3522], ["O", 0.0975, 0.3923, 0.7643], ["O", 0.6613, 0.8319, 0.5856], ["O", 0.8845, 0.8447, 0.3564], ["O", 0.032, 0.1965, 0.6791], ["Y", 0.6103, 0.3796, 0.0927], ["O", 0.447, 0.3035, 0.0148], ["Y", 0.349, 0.927, 0.7002], ["Nd", 0.6952, 0.2205, 0.5707], ["Y", 0.7712, 0.4047, 0.8636], ["Nd", 0.4983, 0.2122, 0.843], ["O", 0.0356, 0.5826, 0.2789], ["O", 0.5838, 0.2869, 0.3987], ["O", 0.7441, 0.4213, 0.2365], ["O", 0.1994, 0.5824, 0.9896], ["Nd", 0.0404, 0.2344, 0.0692], ["O", 0.4765, 0.0564, 0.6958], ["O", 0.3117, 0.4414, 0.4919], ["Y", 0.1358, 0.4115, 0.3531], ["Y", 0.2061, 0.4761, 0.6576], ["O", 0.5822, 0.0425, 0.9335]]}, "run_times": ["r²SCAN and HSE06 on the channel in our DFT code, 2 runs (3 to 12 atoms): 24 to 45 s each on 16 vCPUs (AMD EPYC, Intel Xeon).", "melt, quench and vibrations of the glass with PET-MAD, 6 runs (100 atoms): 1,949 to 3,194 s each on 4 vCPUs (AMD EPYC).", "r²SCAN relaxation of the glass in our DFT code, 6 runs (100 atoms): 125 to 705 s each on 16 vCPUs (AMD EPYC).", "levels of the glass in our DFT code, once with HSE06 and twice with dielectric-dependent PBE0, 6 runs (100 atoms): 237 to 841 s each on 16 vCPUs (AMD EPYC, Intel Xeon).", "melt and quench of the film with PET-MAD, 16 runs (127 atoms): 1,577 to 3,429 s each on 4 vCPUs (AMD EPYC).", "relaxation of the sheet on the film with PET-MAD and D3, 16 runs (163 atoms): 368 to 1,013 s each on 4 vCPUs (AMD EPYC).", "r²SCAN+rVV10 relaxation of the stack in our DFT code, 16 runs (163 atoms): 98 to 196 s each on 16 vCPUs (AMD EPYC, Intel Xeon)."]}